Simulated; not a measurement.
{"formula": "AgCuHgGeS4", "space_group": "I-4", "property": "Seebeck coefficient against doping and temperature", "of": {"carriers": "holes"}, "method": {"name": "Boltzmann equation at a constant relaxation time, on r²SCAN's bands with spin–orbit coupling", "program": "The DFT code and BoltzTraP2 26.3.1", "known_error": "In our tests on 18 doped crystals with gaps under 1 eV in r²SCAN, it missed 76 measured coefficients by 24 μV/K in the median, and nine in ten by under 100."}, "notes": ["BoltzTraP2 interpolated the bands from 257 k-points that symmetry leaves distinct, and misses further points near the edges by about 2 meV.", "The undoped values hang on the gap, and the coefficient above all on the assumption that electrons and holes have the same relaxation time. At 300 K they hold only for a perfect crystal, since a real one's defects can outnumber so few carriers.", "Each mass is that of one parabolic band with as many holes and the same conductivity or Seebeck coefficient. Those are of the holes alone, and count the undoped crystal's own among them.", "The values without an axis are for grains of all orientations side by side.", "While one sign of carrier conducts, the coefficient depends on how the relaxation time changes with energy, and not on its length. The second set of values has scattering in proportion to the density of states, which in doped crystals missed measurements by more, nearly always falling short, and sometimes had the wrong sign.", "Doping only moves the Fermi level in the static crystal's bands, which is crude at 10²¹ per cm³. Phonon drag and polarons are left out, and whether the crystal can be so doped or so heated isn't calculated.", "The remaining notes are on the crystal's structure and ground state.", "r²SCAN puts Cu's and Ag's filled d levels too high, so such a compound's gap is typically 0.6 to 1.1 eV too narrow, and can close."], "caution": "Some of these results are doubtful; see the notes after them.", "structure": {"cell": {"a": 5.632, "c": 10.804}, "sites": [["Ag", "2a", 0, 0, 0], ["Cu", "2b", 0, 0, 0.5], ["Hg", "2c", 0, 0.5, 0.25], ["Ge", "2d", 0, 0.5, 0.75], ["S", "8g", 0.2051, 0.2579, 0.6237]], "relaxed_in": "r²SCAN", "starting_structure": "a calculated one from the Open Quantum Materials Database"}, "values": {"net_doping_per_cm3": [1e+18, 1e+19, 1e+20, 1e+21], "seebeck_coefficient_microvolt_per_K": {"300 K": [552, 375, 206, 81], "600 K": [-120, 338, 311, 146], "900 K": [-110, -22, 326, 188]}, "seebeck_coefficient_with_scattering_by_density_of_states_microvolt_per_K": {"300 K": [12, 218, 103, 34], "600 K": [-203, -291, 65, 66], "900 K": [-120, -151, -221, 56]}, "seebeck_coefficient_by_axis_microvolt_per_K": {"a": {"300 K": [544, 369, 202, 84], "600 K": [-129, 328, 312, 152], "900 K": [-116, -31, 327, 193]}, "c": {"300 K": [566, 386, 213, 77], "600 K": [-97, 357, 308, 136], "900 K": [-96, -1, 323, 177]}}, "conductivity_over_relaxation_time_1e18_per_ohm_m_s": {"300 K": [0.027, 0.26, 2.5, 24], "600 K": [0.28, 0.3, 2.4, 22], "900 K": [1.3, 1.0, 2.2, 19]}, "conductivity_over_relaxation_time_by_axis_1e18_per_ohm_m_s": {"a": {"300 K": [0.027, 0.26, 2.5, 23], "600 K": [0.29, 0.3, 2.3, 21], "900 K": [1.4, 1.1, 2.2, 19]}, "c": {"300 K": [0.027, 0.27, 2.7, 27], "600 K": [0.26, 0.31, 2.5, 23], "900 K": [1.2, 0.98, 2.2, 19]}}, "undoped_seebeck_coefficient_microvolt_per_K": {"300 K": -348, "600 K": -164, "900 K": -116}, "undoped_seebeck_coefficient_with_scattering_by_density_of_states_microvolt_per_K": {"300 K": -397, "600 K": -181, "900 K": -116}, "undoped_seebeck_coefficient_by_axis_microvolt_per_K": {"a": {"300 K": -354, "600 K": -170, "900 K": -121}, "c": {"300 K": -335, "600 K": -150, "900 K": -103}}, "undoped_conductivity_over_relaxation_time_1e18_per_ohm_m_s": {"300 K": 0.01, "600 K": 0.35, "900 K": 1.4}, "undoped_conductivity_over_relaxation_time_by_axis_1e18_per_ohm_m_s": {"a": {"300 K": 0.011, "600 K": 0.36, "900 K": 1.4}, "c": {"300 K": 0.0091, "600 K": 0.32, "900 K": 1.2}}, "undoped_carriers_of_each_sign_per_cm3": {"300 K": 3.3e+16, "600 K": 1.5e+18, "900 K": 7.7e+18}, "fermi_level_below_the_valence_band_top_eV": {"300 K": [-0.08, -0.02, 0.05, 0.18], "600 K": [-0.22, -0.14, -0.01, 0.15], "900 K": [-0.3, -0.25, -0.1, 0.1]}, "conductivity_mass_in_electron_masses": {"300 K": [1.1, 1.1, 1.1, 1.2], "600 K": [1.2, 1.2, 1.2, 1.3], "900 K": [1.4, 1.4, 1.4, 1.5]}, "seebeck_mass_in_electron_masses": {"300 K": [1.8, 1.8, 2.2, 2.8], "600 K": [2.5, 2.5, 2.6, 2.9], "900 K": [2.8, 2.8, 2.8, 2.9]}, "highest_power_factor_over_relaxation_time_1e10_W_per_m_K2_s": {"300 K": 16, "600 K": 46, "900 K": 65}, "doping_at_that_power_factor_per_cm3": {"300 K": 7e+20, "600 K": 1e+21, "900 K": 1e+21}, "seebeck_coefficient_at_that_power_factor_microvolt_per_K": {"300 K": 100, "600 K": 146, "900 K": 188}, "gap_of_these_bands_eV": 0.25}, "ground_state": {"method": "r²SCAN", "program": "dft", "energy_above_hull_meV_per_atom": 6, "magnetic_order": "none"}, "notes_on_the_results": {"notes": ["The undoped crystal's own electrons and holes change the coefficient by 10 μV/K or more up to 10¹⁸ per cm³ at 300 K, up to 10¹⁹ at 600 K and up to 10²⁰ at 900 K, and the second set's often at heavier doping and lower temperature too. Those values, of which some even have their sign reversed, hang on the gap, and on giving electrons and holes the same relaxation time. r²SCAN usually makes a gap too narrow. HSE06 gives these bands a gap of 1.03 eV.", "The bands have a gap of 0.25 eV, against a gap of 0.28 eV without spin–orbit coupling.", "Within 0.3 eV of their top, the valence bands have maxima at Γ (one valley), at Γ (one valley, 0.05 eV lower), at Γ (one valley, 0.15 eV lower), at the zone-boundary point k = (0.5, 0.5, 0.5) (one valley, with one spin, 0.26 eV lower) and further off at other points. Here k is in the reciprocal axes of the conventional cell. Valleys with a barrier of under 15 meV between them count as one. Where the coupling parts the spins, a valley that is named for a point may lie beside it.", "The highest power factor is sought among the dopings of 10¹⁷ to 10²¹ per cm³ that give the coefficient the carriers' own sign, and leave the Fermi level within 0.5 eV of the gap. At 600 and 900 K it is still rising at one of those limits."]}, "run_times": {"this_property": ["r²SCAN+SOC single point with band energies, 2 runs (8 atoms, 5×5×5 k-mesh): 23 s (bands at 21 k-points) and 31 s (bands at 39 k-points) on 4 vCPUs (AMD EPYC 9R45).", "r²SCAN+SOC single point with band energies (8 atoms, 5×5×5 k-mesh, bands at 123 k-points): 23 s on 16 vCPUs (AMD EPYC).", "r²SCAN+SOC single point with band energies (8 atoms, 5×5×5 k-mesh, bands at 102 k-points): 4 s on one H100 GPU.", "BoltzTraP2, band interpolation and Boltzmann transport (8 atoms, 10 bands, 257 irreducible k-points): 12 s on 4 vCPUs (AMD EPYC).", "BoltzTraP2, band interpolation and search for valleys (8 atoms, 10 bands, 257 irreducible k-points): 10 s on 4 vCPUs (AMD EPYC).", "Together these used 11 vCPU-minutes and 4 s of an H100."]}}